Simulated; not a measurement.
{"formula": "BaMg2PdGa", "space_group": "P4/mmm", "property": "relaxed structure and formation energy", "method": {"name": "r²SCAN", "program": "dft", "known_error": "On alloys and other crystals with few anions or none in our tests, it missed measured formation enthalpies by 0.05 eV per atom and volumes by 1.5% on average. Its competing phases and elements may have used any of our builds. Put on one zero, their energies agreed within 0.13 meV per atom in nine of ten, but about one magnetic run in fifty ended in another state."}, "notes": ["A learned potential took the relaxation's first steps, and DFT finished it. No distortion of lower symmetry was looked for, except any that an order of spins or orbitals brings, so the crystal may be unstable against one.", "The hull is built from a list of measured and predicted phases of these elements, in the same method. Most of those were relaxed by a learned potential and then loosely by DFT, which in a few left the potential's cell as it was.", "In our tests the cohesive energies of 22 transition metals missed by 0.4 eV per atom on average, and a compound carries its elements' errors in proportion.", "The states at the Fermi level are averaged over about 0.1 eV.", "Our list of phases has no other structure of this formula, so none was compared.", "r²SCAN can give a metal moments that are too large, or that the real one lacks, and can choose the wrong order."], "structure": {"cell": {"a": 5.104, "c": 4.916}, "sites": [["Ba", "1a", 0, 0, 0], ["Mg", "2e", 0, 0.5, 0.5], ["Pd", "1d", 0.5, 0.5, 0.5], ["Ga", "1c", 0.5, 0.5, 0]], "relaxed_in": "r²SCAN", "before_relaxation": {"source": "a calculated one from the Alexandria database", "space_group": "P4/mmm", "cell": {"a": 5.128, "c": 4.963}, "sites": [["Ba", "1a", 0, 0, 0], ["Mg", "2e", 0, 0.5, 0.5], ["Pd", "1d", 0.5, 0.5, 0.5], ["Ga", "1c", 0.5, 0.5, 0]]}}, "values": {"formation_energy_eV_per_atom": -0.413, "energy_above_hull_meV_per_atom": 99, "cohesive_energy_eV_per_atom": 2.89, "band_gap_eV": 0.0, "states_at_fermi_level_per_eV_per_atom": 0.31, "unenhanced_sommerfeld_coefficient_mJ_per_K2_per_mol_of_atoms": 0.74, "density_g_per_cm3": 4.7, "volume_Å3_per_atom": 25.61, "magnetic_order": "ferromagnetic", "kind_of_order_is_decided_in_this_method": true, "net_moment_μB_per_formula_unit": 0.87, "dimensions_of_bonding": 3, "is_polar": false, "nearest_neighbours_Å": {"Pd–Ga": 2.46, "Mg–Pd": 2.55, "Ba–Mg": 3.54}, "neighbours": {"Ba": "8 Mg at 3.54 Å and 4 Ga at 3.61 Å [cuboctahedron]", "Mg": "2 Pd at 2.55 Å (180° apart), 4 Ba at 3.54 Å and 4 Ga at 3.54 Å", "Pd": "2 Ga at 2.46 Å and 4 Mg at 2.55 Å", "Ga": "2 Pd at 2.46 Å (180° apart), 8 Mg at 3.54 Å and 4 Ba at 3.61 Å"}, "shortest_distances_of_other_pairs_Å": {"Mg–Mg": 3.61}, "lowest_mixture_of_other_formulas": [{"formula": "Mg2Pd", "space_group": "Fd-3m", "share_of_atoms": 0.6, "formation_energy_eV_per_atom": -0.528, "structure_is_from": "the Materials Project"}, {"formula": "Ba8Ga7", "space_group": "P2_13", "share_of_atoms": 0.231, "formation_energy_eV_per_atom": -0.468, "structure_is_from": "the Materials Project"}, {"formula": "Ba5Ga6", "space_group": "P6_3/mcm", "share_of_atoms": 0.169, "formation_energy_eV_per_atom": -0.515, "structure_is_from": "the Materials Project"}], "energy_above_that_mixture_meV_per_atom": 99}, "notes_on_the_results": {"notes": ["The formation energy is relative to bcc Ba, hcp Mg, fcc Pd (ferromagnetic in r²SCAN, unlike the real metal; the moments lower that metal by about 10 meV per Pd atom) and α-Ga."]}, "run_times": {"relaxation_and_ground_state": ["The learned potential PET-MAD, first guess at the structure, which DFT may not use (5 atoms): 9 s on 4 vCPUs (Intel Xeon).", "r²SCAN single point, 11 runs: from 5 s (5 atoms, 250 k-points, light settings) to 33 s (10 atoms, 128 k-points, spin-polarised, light settings) on 4 vCPUs (AMD EPYC), summing to 3.2 min.", "r²SCAN single point (20 atoms, 64 k-points, spin-polarised, light settings): 34 s on 16 vCPUs (AMD EPYC).", "r²SCAN relaxation, 2 runs (5 atoms, 4 steps): 15 s (288 k-points, spin-polarised) and 15 s (686 k-points) on 4 vCPUs (AMD EPYC).", "r²SCAN single point with band energies (5 atoms, 686 k-points, bands at 174 k-points, spin-polarised): 33 s on 16 vCPUs (Intel Xeon).", "Together these used 33 vCPU-minutes."]}}